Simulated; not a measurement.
{"formula": "CaBi2O4", "space_group": "C2/m", "property": "point defect", "of": {"defect": "Gd on Ca's site"}, "method": {"name": "HSE06 supercell at one k-point, with the atoms held where r²SCAN left them after a search in PBEsol, and corrected for its size, with the 4f electrons of Gd held in the core, as many as Gd³⁺ has", "program": "VASP 6.6.1, with our DFT code for the band gap and the permittivities, and pydefect 0.10.1 for the correction", "known_error": "This sort of defect wasn't checked systematically, but donors' levels deeper than 0.1 eV were 0.3 eV from measured ones on average, and anion vacancies' 0.5 eV; any level at which the 4f shell of Gd gains or loses an electron is missing, and so is any charge that needs one."}, "notes": ["Charges from +1 to −1 were calculated, in a supercell of 56 atoms whose images lie 9.7 Å apart. There, at one mean-value k-point, away from Γ, VASP relaxed ten defect structures with PBEsol, and then, with r²SCAN, the best at each charge that the defect held. A relaxation stops, often at its first step in the second functional, once it is predicted to gain under 4 meV more in the first or 8 meV in the second, and that gain is counted. One that runs out of steps may have up to 50 meV left. The size correction (after Kumagai and Oba) uses a static permittivity of 7 to 43 by axis.", "Only the nearest neighbours are listed, so longer bonds may be left out.", "A shallow level's depth isn't the hybrid's own, since the model takes its mass and permittivity from the study in r²SCAN. In such a compound of Bi, HSE06's gap may be too wide as well as too narrow, and the levels' depths err with it."], "caution": "Some of these results are doubtful; see the notes after them.", "values": {"host_band_gap_eV": 2.91, "stable_charges": [1, 0], "transition_levels": [{"charges": "+1/0", "above_valence_band_eV": 2.9, "below_conduction_band_eV": 0.02, "kind": "shallow donor"}]}, "structure": {"cell": {"a": 11.241, "b": 3.519, "c": 6.653, "beta": 112.82}, "sites": [["Ca", "2a", 0, 0, 0], ["Bi", "4i", 0.2131, 0, 0.7294], ["O", "4i", 0.1831, 0, 0.3236], ["O", "4i", 0.368, 0, 0.0434]], "relaxed_in": "r²SCAN", "starting_structure": "a calculated one from the Alexandria database"}, "ground_state": {"method": "r²SCAN", "program": "our DFT code", "energy_above_hull_meV_per_atom": 27, "magnetic_order": "none"}, "notes_on_the_results": {"notes": ["VASP then ran HSE06 on two of the defect's structures and on the perfect cell, with the atoms held. Those are the states that were stable in r²SCAN or might become so, and the hybrid hasn't tested any other charge. The valence-band top is the perfect cell's highest level, moved by r²SCAN's step from its k-point to the true top, and the gap of 2.9 eV is HSE06's by our DFT code. These values leave out spin–orbit coupling, which narrows the ground state's gap by 0.07 eV.", "As the Fermi level rises through the gap, the defect's charge goes from +1 to 0. (+1/0) is shallow: no deeper state of its electron was found, and a hydrogen-like model with a calculated band mass of 0.5 free-electron masses binds it by roughly 0.016 eV. No negative state was found to be stable in the gap.", "Counting from the valence-band top, the study from r²SCAN's energies, in the same gap, has (+1/0) shallow, about 0.016 eV from the conduction-band bottom by a hydrogen-like model.", "At a charge of +1, it has 6 O at 2.30 to 2.33 Å, where Ca had 6 O at 2.33 to 2.39 Å.", "In HSE06 some of the charge is in a band at a charge of 0, so that state is left out.", "The 4f electrons of Gd are held in the core, so any band edge, level or trapping that they would bring is left out. At a charge of −1 the extra electrons spread widely from each of the search's usual starting structures that settled in PBEsol, whose conduction band lies too low. So four distorted starting structures were relaxed again at a k-point where that band lies 0.56 eV higher. None gave a settled structure with those electrons localised in the gap. A DX centre isn't ruled out.", "These further numbers aren't settled. A state at a charge of 0 isn't counted, since some of the charge is in a band. If it is counted, then by HSE06's own states, at +1 and 0, (+1/0) lies 0.31 eV inside the conduction band. The energy of so spread an electron depends on the cell. At its one k-point, the perfect crystal's lowest empty level lies 0.51 eV above the conduction-band bottom, and the electron gains up to 0.13 eV by exchange with itself.", "The remaining notes are on the crystal's structure and ground state.", "The crystal lies 27 meV per atom above another structure of this formula, one from the Materials Project in space group C2/c.", "Without spin–orbit coupling, a wide gap in r²SCAN of an oxide of Bi is typically within about 10% of the measured edge of absorption."]}, "run_times": {"this_property": ["Our DFT code, r²SCAN single point (7 atoms, 80 k-points): 6 s on 4 vCPUs (AMD EPYC).", "Our DFT code, HSE06 single point with band energies (7 atoms, 80 k-points, bands at 2 k-points): 36 s on 16 vCPUs (AMD EPYC).", "Our DFT code, r²SCAN single point with band energies (7 atoms, 225 k-points, bands at 4 k-points): 9 s on 4 vCPUs (AMD EPYC).", "Our DFT code, r²SCAN DFPT Γ-point phonons, permittivity and Born charges with their ground state (7 atoms, 120 k-points, further k-points of its own for the field's response): 20 s on 16 vCPUs (AMD EPYC).", "pydefect, finite-size charge corrections, 10 runs: 2 to 3 s each on 4 vCPUs (AMD EPYC), summing to 23 s.", "Its runs, timed or not, include those on the perfect crystal, and the semilocal search for the defect's structures."]}}